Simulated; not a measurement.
{"material": "C2 Ni₅Ge₃(110) on Im-3m W(110)", "family": "joints between two conductors", "design": {"substrate": "W", "film": "Ni5Ge3", "fit": 1}, "method": "One abrupt interface between two stoichiometric slabs in vacuum, at 0 K, with the film strained to the substrate. Indices are on the axes of each space group's standard setting. Each crystal was relaxed beforehand in r²SCAN+rVV10 in VASP. The learned potential PET-MAD ranked its faces and endings, and with D3 chose the arrangement, and but for magnetic metals and some other magnets set the film's thinning and inner displacements and each slab's far face, which DFT holds as they are. r²SCAN+rVV10 in our DFT code (PAW, 480 eV, dipole correction) relaxed up to 6 Å on each side of the interface, and the same atoms of each slab alone, for up to three pairs of endings. The values are those of the pair with the highest work of separation less the cost of its two cuts, which is the potential's less what the bare slabs gain in DFT.", "check_against_measurements": {"summary": "The works were compared with published values for 30 pairs. The 6 pairs of solid elements, whose values rest on estimated surface energies, were 0.27 J/m² off (root mean square), but the 24 of a metal on a carbide, nitride or boride, mostly measured as liquid drops and then raised by 28% (the median by which the solid metals' calculated surface energies exceed their liquids' measured surface tensions), were 1.3 J/m² too high on average, and their differences hardly beat predicting none (1.15 against 1.26 J/m²). The work functions of 41 faces, nearly all of elements, were 0.31 eV off, and 0.11 eV too low on average. Works between other compounds, and the distance, are unchecked. About a fifth of the library was added after this comparison: most of its magnets, ordered alloys and semimetals, every crystal of over 24 atoms, and those with Pr, Nd or a noble gas.", "properties": {"work of separation": {"bar": "missed, with an error in a change of 1.18 J/m², against a bar of 0.45 and 1.44 for predicting no change", "least_change_taken_as_resolved": "1.45 J/m²"}, "contact potential": {"bar": "missed, with an error in a change of 0.41 eV, against a bar of 0.30 and 0.82 for predicting no change", "least_change_taken_as_resolved": "0.45 eV"}}}, "warnings": ["Nothing tests how far the two crystals would react in time, or whether this interface could be grown. Other faces, endings or oxygen contents can give very different values."], "caution": "Some of these results are doubtful; see the notes after them.", "substrate": {"formula": "W", "space_group": "Im-3m", "lattice_lengths_A": [3.159, 3.159, 3.159], "face": "(110)", "cells_in_the_ending": 1, "outer_planes_before_relaxing": "W, W at 2.2 Å", "bare_work_function_eV": 4.98}, "film": {"formula": "Ni5Ge3", "space_group": "C2", "lattice_lengths_A": [10.693, 6.659, 6.286], "face": "(110)", "cells_in_the_ending": 1, "outer_planes_before_relaxing": "Ni, Ge at 0.4 Å, NiGe at 1.0 Å, Ni at 1.3 Å", "on_the_relaxed_bare_face": "each element's outermost atom lies at a depth of 0.0 Å for Ni and 0.3 Å for Ge", "note": "The lattice lengths are the unstrained crystal's, and the bare levels the strained film's.", "bare_work_function_eV": 4.66}, "fit": "2 cells of Ni₅Ge₃(110) on 10 of W(110), with [1-10] along [001], in 70.6 Å² and 156 atoms; the film is strained by +3.1% and −3.9% in the plane and +0.5% along its normal", "values": {"work_of_separation_J_per_m2": 4.42, "shortest_distance_across_A": 2.39, "contact_potential_eV": -0.33}, "standard_errors": {}, "definitions": {"work_of_separation_J_per_m2": "The energy to part the interface into two relaxed slabs, with the film still strained.", "shortest_distance_across_A": "The shortest distance between an atom of the substrate and one of the film.", "contact_potential_eV": "The film's work function less the substrate's, on the bare faces that join."}, "search": ["the learned potential PET-MAD, with D3's dispersion, relaxed 30 placings of 3 pairs of endings, and has a work of separation of 4.54 J/m² for this one", "Ni₅Ge₃ ends, before relaxing and in one cell of its face, in Ni, Ge at 0.4 Å, NiGe at 1.0 Å, Ni at 1.3 Å", "Ni₅Ge₃ is chiral, and the search may have laid it in either hand"], "other_endings": ["in the same DFT with Ni₅Ge₃ ending in Ge, NiGe at 0.6 Å, Ni at 0.9 Å, Ni at 1.2 Å, which ranks 0.40 J/m² behind: contact potential −0.11 eV and work of separation 4.02 J/m², with a bare work function of 4.88 eV for Ni₅Ge₃ and Ni–W nearest across (its joined cell's furthest atom, of Ni, moved 0.86 Å)", "in the same DFT with Ni₅Ge₃ ending in Ge, Ni at 0.5 Å, Ge at 0.9 Å, NiGe at 1.5 Å, which ranks 0.56 J/m² behind: contact potential −0.11 eV and work of separation 3.94 J/m², with a bare work function of 4.88 eV for Ni₅Ge₃ and Ni–W nearest across (its joined cell's furthest atom, of Ge, moved 0.77 Å)"], "bonding": "shortest distance across 2.39 Å (Ni–W, the film's atom first); contacts within 1.17 times their covalent radii and 0.7 Å of both atoms' shortest: Ni–W 34.0 per nm² at 2.39–3.16 Å, Ge–W 14.2 per nm² at 2.46–3.10 Å", "structure": {"cell_A": [[-3.648, -5.158, 0.0], [10.031, -5.158, 0.0], [0.0, 0.0, 43.2]], "symbols": "W W W W W W W W W W W W W W W W W W W W W W W W W W W W W W W W W W W W W W W W W W W W W W W W W W W W W W W W W W W W Ge Ni Ge Ni Ni Ge Ni Ni Ni Ge Ni Ni Ge Ni Ge Ni Ge Ni Ge Ni Ni Ge Ni Ni Ni Ge Ni Ni Ge Ni Ge Ni Ge Ni Ge Ni Ni Ge Ni Ni Ni Ge Ni Ni Ge Ni Ge Ni Ge Ni Ge Ni Ni Ge Ni Ni Ni Ge Ni Ni Ge Ni Ge Ni Ge Ni Ge Ni Ni Ge Ni Ni Ni Ge Ni Ni Ge Ni Ge Ni Ge Ni Ge Ni Ni Ge Ni Ni Ni Ge Ni Ni Ge Ni Ge Ni", "substrate_atoms": 60, "positions_from_the_learned_potential_A": [[0.0, -3.87, 7.5], [-0.91, -5.16, 9.65], [0.0, -3.87, 11.88], [-0.92, -5.15, 14.12], [-0.0, -3.86, 16.39], [-0.91, -5.14, 18.65], [9.12, -6.45, 7.5], [-1.82, -2.58, 9.65], [-0.91, -1.29, 11.88], [-1.82, -2.58, 14.13], [9.11, -6.45, 16.4], [-1.82, -2.58, 18.62], [3.65, -6.45, 7.5], [2.74, -7.74, 9.65], [3.65, -6.45, 11.88], [2.73, -7.74, 14.1], [3.65, -6.44, 16.31], [2.7, -7.75, 18.44], [2.74, -3.87, 7.5], [1.82, -5.16, 9.65], [2.74, -3.87, 11.88], [1.81, -5.15, 14.11], [2.73, -3.87, 16.33], [1.83, -5.16, 18.5], [1.82, -1.29, 7.5], [0.91, -2.58, 9.65], [1.82, -1.29, 11.88], [0.9, -2.57, 14.13], [1.82, -1.28, 16.37], [0.91, -2.59, 18.64], [7.3, -9.02, 7.5], [-3.65, -5.16, 9.65], [-2.74, -3.87, 11.88], [-3.64, -5.16, 14.12], [-2.72, -3.86, 16.35], [6.4, -10.24, 18.52], [6.38, -6.45, 7.5], [5.47, -7.74, 9.65], [6.38, -6.45, 11.88], [5.48, -7.74, 14.11], [6.39, -6.44, 16.36], [5.4, -7.75, 18.43], [5.47, -3.87, 7.5], [4.56, -5.16, 9.65], [5.47, -3.87, 11.88], [4.56, -5.16, 14.11], [5.48, -3.89, 16.32], [4.59, -5.11, 18.6], [0.91, -6.45, 7.5], [3.65, -2.58, 9.65], [0.91, -6.45, 11.88], [3.64, -2.58, 14.11], [0.89, -6.43, 16.32], [3.67, -2.63, 18.51], [4.56, -9.02, 7.5], [7.3, -5.16, 9.65], [4.56, -9.03, 11.88], [7.3, -5.17, 14.12], [4.55, -9.05, 16.33], [7.31, -5.17, 18.76], [7.56, -4.56, 35.7], [6.1, -8.79, 35.13], [5.1, -2.63, 35.45], [3.82, -7.5, 34.99], [6.37, -6.4, 34.58], [4.32, -5.28, 34.3], [8.83, -5.85, 34.24], [6.89, -4.25, 33.42], [7.72, -8.22, 33.16], [5.27, -8.1, 33.04], [3.18, -7.13, 32.53], [5.36, -5.79, 32.21], [7.79, -6.02, 32.11], [6.17, -9.95, 31.84], [5.79, -3.63, 31.29], [6.5, -7.7, 30.91], [4.05, -6.63, 30.47], [6.81, -5.44, 30.0], [5.24, -9.45, 29.67], [4.41, -4.4, 29.61], [3.0, -8.33, 29.13], [7.75, -7.22, 28.75], [5.38, -7.24, 28.68], [3.18, -6.11, 28.18], [7.82, -4.98, 27.69], [5.45, -5.01, 27.61], [6.55, -9.05, 27.23], [1.95, -7.82, 26.75], [4.31, -7.93, 26.7], [6.39, -6.79, 26.36], [9.16, -5.59, 25.9], [6.72, -4.48, 25.52], [4.24, -3.32, 24.97], [3.28, -7.39, 24.6], [5.33, -6.16, 24.47], [7.69, -6.34, 24.25], [3.2, -5.05, 23.72], [4.43, -9.07, 23.32], [5.67, -4.13, 23.25], [6.68, -8.13, 22.66], [4.61, -6.87, 22.48], [2.22, -7.03, 22.38], [7.38, -5.55, 21.86], [5.09, -9.01, 20.72], [4.29, -4.66, 21.48], [6.15, -3.64, 20.68], [6.08, -6.83, 20.62], [3.54, -6.54, 20.36], [0.72, -4.56, 35.7], [2.9, -3.63, 35.13], [-1.74, -2.63, 35.45], [0.63, -2.35, 34.99], [-0.47, -6.4, 34.58], [-2.52, -5.28, 34.3], [1.99, -5.85, 34.24], [0.05, -4.25, 33.42], [4.53, -3.06, 33.16], [2.08, -2.95, 33.04], [-0.01, -1.97, 32.53], [-1.48, -5.79, 32.21], [0.95, -6.02, 32.11], [2.98, -4.79, 31.84], [-1.05, -3.63, 31.29], [3.31, -2.54, 30.91], [0.85, -1.47, 30.47], [-0.03, -5.44, 30.0], [2.05, -4.29, 29.67], [-2.43, -4.4, 29.61], [-0.19, -3.17, 29.13], [0.91, -7.22, 28.75], [2.19, -2.08, 28.68], [-0.01, -0.95, 28.18], [0.98, -4.98, 27.69], [-1.39, -5.01, 27.61], [3.36, -3.9, 27.23], [-1.24, -2.66, 26.75], [1.12, -2.77, 26.7], [-0.45, -6.79, 26.36], [2.32, -5.59, 25.9], [-0.31, -4.53, 25.49], [7.49, -8.63, 24.97], [0.09, -2.35, 24.57], [2.18, -1.27, 24.32], [0.89, -6.12, 24.1], [10.0, -5.16, 23.77], [1.11, -4.1, 22.84], [-1.27, -4.44, 23.07], [3.45, -2.74, 22.65], [1.08, -1.71, 22.33], [-1.16, -2.12, 22.49], [1.07, -6.38, 20.47], [2.24, -4.04, 20.65], [-2.58, -4.61, 21.0], [-0.26, -3.68, 20.75], [2.52, -1.71, 20.66], [-0.71, -1.19, 20.45]], "relaxed_positions_A": [[0.0, -3.87, 7.5], [-0.91, -5.16, 9.65], [0.0, -3.87, 11.88], [-0.91, -5.16, 14.12], [0.0, -3.86, 16.38], [-0.9, -5.13, 18.62], [9.12, -6.45, 7.5], [-1.82, -2.58, 9.65], [-0.91, -1.29, 11.88], [-1.82, -2.58, 14.13], [9.11, -6.45, 16.4], [-1.82, -2.6, 18.62], [3.65, -6.45, 7.5], [2.74, -7.74, 9.65], [3.65, -6.45, 11.88], [2.73, -7.74, 14.11], [3.65, -6.44, 16.31], [2.7, -7.76, 18.47], [2.74, -3.87, 7.5], [1.82, -5.16, 9.65], [2.74, -3.87, 11.88], [1.82, -5.15, 14.12], [2.74, -3.87, 16.34], [1.85, -5.17, 18.52], [1.82, -1.29, 7.5], [0.91, -2.58, 9.65], [1.82, -1.29, 11.88], [0.91, -2.57, 14.13], [1.83, -1.29, 16.37], [0.9, -2.59, 18.62], [7.3, -9.02, 7.5], [-3.65, -5.16, 9.65], [-2.74, -3.87, 11.88], [-3.64, -5.16, 14.12], [-2.72, -3.87, 16.34], [6.41, -10.26, 18.53], [6.38, -6.45, 7.5], [5.47, -7.74, 9.65], [6.38, -6.45, 11.88], [5.48, -7.74, 14.11], [6.38, -6.44, 16.36], [5.41, -7.76, 18.44], [5.47, -3.87, 7.5], [4.56, -5.16, 9.65], [5.47, -3.87, 11.88], [4.56, -5.16, 14.11], [5.48, -3.89, 16.34], [4.58, -5.12, 18.62], [0.91, -6.45, 7.5], [3.65, -2.58, 9.65], [0.91, -6.45, 11.88], [3.65, -2.58, 14.12], [0.9, -6.44, 16.34], [3.69, -2.61, 18.56], [4.56, -9.02, 7.5], [7.3, -5.16, 9.65], [4.56, -9.03, 11.88], [7.3, -5.16, 14.11], [4.55, -9.05, 16.32], [7.32, -5.17, 18.74], [7.59, -4.55, 35.72], [6.13, -8.78, 35.15], [5.13, -2.62, 35.47], [3.85, -7.49, 35.01], [6.4, -6.39, 34.6], [4.35, -5.27, 34.32], [8.86, -5.84, 34.26], [6.92, -4.24, 33.45], [7.75, -8.2, 33.18], [5.3, -8.09, 33.06], [3.21, -7.12, 32.55], [5.38, -5.77, 32.23], [7.82, -6.01, 32.14], [6.2, -9.94, 31.87], [5.82, -3.61, 31.31], [6.53, -7.68, 30.94], [4.07, -6.62, 30.49], [6.84, -5.42, 30.02], [5.27, -9.44, 29.69], [4.44, -4.38, 29.64], [3.03, -8.32, 29.15], [7.78, -7.2, 28.77], [5.41, -7.23, 28.7], [3.21, -6.1, 28.21], [7.85, -4.97, 27.71], [5.48, -4.99, 27.63], [6.58, -9.04, 27.25], [1.98, -7.8, 26.77], [4.34, -7.92, 26.72], [6.42, -6.78, 26.39], [9.19, -5.58, 25.92], [6.74, -4.47, 25.54], [4.26, -3.31, 24.99], [3.26, -7.39, 24.6], [5.36, -6.18, 24.47], [7.72, -6.32, 24.26], [3.22, -5.06, 23.75], [4.42, -9.07, 23.31], [5.65, -4.14, 23.27], [6.68, -8.1, 22.71], [4.61, -6.87, 22.48], [2.21, -7.06, 22.36], [7.35, -5.56, 21.88], [5.09, -9.0, 20.73], [4.28, -4.66, 21.47], [6.16, -3.68, 20.68], [6.04, -6.79, 20.61], [3.49, -6.55, 20.37], [0.75, -4.55, 35.72], [2.93, -3.62, 35.15], [-1.71, -2.62, 35.47], [0.66, -2.33, 35.01], [-0.44, -6.39, 34.6], [-2.49, -5.27, 34.32], [2.02, -5.84, 34.26], [0.08, -4.24, 33.45], [4.56, -3.04, 33.18], [2.11, -2.93, 33.06], [0.01, -1.96, 32.55], [-1.45, -5.77, 32.23], [0.98, -6.01, 32.14], [3.01, -4.78, 31.87], [-1.02, -3.61, 31.31], [3.34, -2.53, 30.94], [0.88, -1.46, 30.49], [0.0, -5.42, 30.02], [2.08, -4.28, 29.69], [-2.4, -4.38, 29.64], [-0.16, -3.16, 29.15], [0.94, -7.2, 28.77], [2.22, -2.07, 28.7], [0.02, -0.94, 28.21], [1.01, -4.97, 27.71], [-1.36, -4.99, 27.63], [3.39, -3.88, 27.25], [-1.21, -2.65, 26.77], [1.15, -2.76, 26.72], [-0.42, -6.78, 26.39], [2.35, -5.58, 25.92], [-0.27, -4.53, 25.52], [7.51, -8.6, 24.99], [0.07, -2.35, 24.57], [2.18, -1.26, 24.35], [0.9, -6.13, 24.11], [10.02, -5.15, 23.79], [1.13, -4.13, 22.81], [-1.25, -4.41, 23.11], [3.44, -2.75, 22.67], [1.09, -1.75, 22.36], [-1.17, -2.11, 22.47], [0.98, -6.21, 20.54], [2.25, -3.98, 20.64], [-2.6, -4.6, 21.04], [-0.29, -3.71, 20.74], [2.47, -1.67, 20.65], [-0.77, -1.18, 20.42]], "largest_force_eV_per_A": 0.04}, "notes_on_the_results": {"warnings": ["The joined cell has rearranged, moving an atom of Ni in Ni₅Ge₃ by 1.7 Å, and another search could end elsewhere."]}, "run_times": ["structure search with the learned potential PET-MAD and D3 (156 atoms): 419 s on 16 vCPUs (AMD EPYC).", "r²SCAN+rVV10 relaxation of a slab in our DFT code, 7 runs (60 to 156 atoms): 52 to 1,322 s each on 16 vCPUs (AMD EPYC, Intel Xeon).", "r²SCAN+rVV10 single point of a slab in our DFT code, 3 runs (156 atoms): 359 to 409 s each on 60 vCPUs (Intel Xeon).", "r²SCAN+rVV10 single point of a slab in our DFT code, 4 runs (60 to 96 atoms): 57 to 333 s each on 16 vCPUs (AMD EPYC, Intel Xeon)."]}